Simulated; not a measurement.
{"fragment": "Ru(cyclo[C(CH2CH2)CHCHCHCHCH])(chd)", "formula": "RuC14H17", "abbreviations": {"chd": "1,3-cyclohexadiene, C6H8"}, "face": "Ru(10-15)", "about": "Part of a network of reactions for the thermal atomic layer deposition of Ru on itself. The slab was cut from the crystal at rev-vdW-DF2's lattice (a = 2.711, c = 4.276 Å), and is 7.2 Å thick, with its lowest 50% of atoms held. It has narrow (0001) terraces, between steps of both close-packed sorts. In rev-vdW-DF2's tests of this slab with Cl, CO and an adatom, a finer k-mesh than the energies' moved an energy of adsorption by up to 0.01 eV (0.6%), a wider cell (where the site was the same) by 0.01 eV (0.6%), and more held layers by 0.13 eV (7.0%), where the percentages are of those energies' mean size.", "method": "Plane-wave PAW DFT. rev-vdW-DF2 made the structures and vibrations, from starts that learned potentials proposed, and r²SCAN+rVV10, optB88-vdW and RPBE are single points on those structures. optB88-vdW is close kin to rev-vdW-DF2, so their agreement shows little, and RPBE has no dispersion, so it binds large fragments too weakly. A star marks what is adsorbed. Each fragment is alone in its cell on a clean face, where a film that grows is crowded and rough. Energies are electronic, with no zero-point energy unless they say so. The slab is Ru100, with its lowest 50 atoms held, in a cell of 1.69 nm² by 25 Å, with a dipole correction. Its k-mesh is 2×2 shifted for structures and 2×2 shifted for energies, which are extrapolated from a Gaussian smearing of 0.2 eV. Each energy had a search for lower electronic states. rev-vdW-DF2's also tested for a magnet, and the other methods have spin only where it found one. Free molecules and solids were relaxed in rev-vdW-DF2 too, in cells and meshes of their own, and each method has one cutoff for them and the slab. Atoms count as bonded within 1.22 times the sum of their covalent radii plus 0.1 Å, and hollows of different stacking aren't told apart. Wavenumbers are with the slab held still, so by the reduced mass the stretch of a bond to one of its atoms is too low, by up to about half where that atom is much the lighter.", "search": "The learned potential PET-MAD relaxed 112 starts, which were made by docking it at random sites. It then tried 96 changes to the lowest. Another learned potential relaxed 144 more starts. DFT relaxed 4 of the proposed structures.", "known_errors": ["Against 9 binding energies of H, O and small molecules on Ru, Rh and Ir, derived from measurements, the mean absolute error was 0.33 eV (29% of the mean size) in rev-vdW-DF2, 0.49 (43%) in r²SCAN+rVV10, 0.33 (29%) in optB88-vdW and 0.29 (25%) in RPBE. In rev-vdW-DF2, all of them were too strong. RPBE's error is mostly that of NH₃ and two alkanes, which it binds too weakly or not at all. In rev-vdW-DF2, 7 differences between them of over 0.2 eV (0.61 on average) were 25% off, and 100% had the right sign. So rev-vdW-DF2 missed our pass mark (0.2 eV and 25%, with differences under 50% off and 85% right in sign). Trends between faces are barely tested. No measured case had a halogen, a precursor or a large ligand, or was on Mo or a compound.", "In all 26 whole reactions that were checked against tabulated enthalpies (of metal halides, carbonyls and RuO₄), all four methods put the way from the gaseous precursor to the film too far uphill, by a mean 1.6 to 1.9 eV a molecule (47% to 57% of the mean size). Their spread doesn't show this error, and how it's shared among the steps is unknown.", "A random 75 early fragments were searched again, about three times as hard and from another seed. In rev-vdW-DF2 that found a state over 0.1 eV lower (3% of a mean formation energy) in 6 of them, by at most 0.8 eV. The larger ones among them had had about 50 to 65 starts on PET-MAD, where later ones have 112."], "first_starts_that_became_something_else_on_PET-MAD": {"Ru([CH]1[CH][CH][C]2([CH][CH]1)[CH2][CH2]2)(chd)*": 3, "Ru(cyclo[C(CH2CH2)CHCHCHCHCH])(cyclo[CCHCH2CH2CHCH])* + H*": 3, "Ru(chd)* + cyclo[C(CH2CH2)CHCHCHCHCH]*": 2, "Ru(cyclo[C(CH2CH2)CCHCHCHCH])(chd)* + H*": 2, "others": 5}, "formation_energy_eV": {"reaction": "Ru(solid) + 14 CH4(g) → Ru(cyclo[C(CH2CH2)CHCHCHCHCH])(chd)* + 19.5 H2(g)", "rev-vdW-DF2": 10.05, "r²SCAN+rVV10": 11.2, "optB88-vdW": 10.17, "RPBE": 15.4, "range": "5.35 eV, 46% of their mean size (1.15 eV without RPBE)", "signs": "agree"}, "in_rev-vdW-DF2": {"bonded": "Ru to 5 Ru; C to 1 Ru (×6); H to 1 Ru; C to 2 Ru", "bonds_to_the_slab_Å": {"Ru1–Ru(s)": [2.56, 2.6, 2.61, 2.63, 2.71], "C2–Ru(s)": [2.13], "C8–Ru(s)": [2.17], "C9–Ru(s)": [2.2], "C13–Ru(s)": [2.19], "C15–Ru(s)": [2.2], "C19–Ru(s)": [2.22], "H30–Ru(s)": [1.97], "C31–Ru(s)": [2.22, 2.52]}, "own_bonds_Å": {"C2–C5": 1.53, "C5–C8": 1.51, "C8–C9": 1.44, "C9–C11": 1.44, "C11–C13": 1.43, "C13–C15": 1.43, "C8–C17": 1.43, "C15–C17": 1.43, "Ru1–C21": 2.29, "C19–C21": 1.46, "Ru1–C23": 2.2, "C21–C23": 1.42, "C23–C25": 1.52, "C25–C28": 1.55, "C28–H30": 1.15, "C19–C31": 1.45, "C28–C31": 1.53}, "bader_charge_e": -0.7, "bader_charges_e": {"Ru1": 0.21, "C2": -0.23, "C5": 0.07, "C8": -0.08, "C9": -0.11, "C11": -0.09, "C13": -0.11, "C15": -0.1, "C17": -0.07, "C19": -0.09, "C21": -0.09, "C23": -0.13, "C25": 0.04, "C28": -0.0, "C31": -0.19}, "work_function_eV": {"clean": 4.87, "with_it": 3.9}, "d_band_centre_of_the_bonded_atoms_when_clean_eV": -1.42, "largest_move_of_a_slab_atom_Å": 0.12, "wavenumbers_cm-1": "56 62 74 88 107 115 125 153 176 187 201 211 226 231 267 274 336 352 368 379 405 425 456 492 498 513 521 558 569 642 712 730 733 738 769 772 781 784 833 835 858 866 874 897 927 936 954 963 964 981 1044 1047 1065 1093 1096 1098 1112 1150 1151 1160 1199 1200 1229 1253 1256 1299 1306 1331 1336 1354 1361 1363 1398 1402 1411 1429 1432 1449 1499 2443 2544 2762 2824 2839 2905 2908 2929 2934 3002 3010 3024 3031 3061 3085 3086 3096", "poses_and_their_eV_above_it_on_the_structures_mesh": [["Ru to 5 Ru; C to 1 Ru (×6); H to 1 Ru; C to 2 Ru", 0.0], ["Ru to 5 Ru; C to 1 Ru (×8); C to 2 Ru", 0.02], ["Ru to 5 Ru; C to 1 Ru (×7)", 0.02]], "structure_Å": "Ru1 0.00 0.00 0.69; C2 2.20 -0.61 2.00; H3 1.32 -0.07 2.45; H4 3.05 -0.04 2.41; C5 2.17 -2.07 2.44; H6 2.11 -2.14 3.55; H7 1.26 -2.56 2.05; C8 3.36 -2.88 1.98; C9 4.70 -2.36 1.93; H10 4.91 -1.33 2.19; C11 5.80 -3.29 1.82; H12 6.82 -2.87 1.82; C13 5.64 -4.69 2.04; H14 6.48 -5.29 2.37; C15 4.31 -5.21 1.93; H16 4.09 -6.26 2.17; C17 3.23 -4.29 1.76; H18 2.22 -4.70 1.65; C19 -2.68 1.81 1.38; H20 -2.81 2.90 1.40; C21 -1.40 1.35 1.91; H22 -0.71 2.15 2.20; C23 -1.24 0.07 2.50; H24 -0.51 -0.01 3.31; C25 -2.42 -0.88 2.65; H26 -2.26 -1.78 2.03; H27 -2.44 -1.24 3.70; C28 -3.81 -0.28 2.33; H29 -4.35 -0.04 3.26; H30 -4.45 -1.15 1.96; C31 -3.86 0.99 1.48; H32 -4.77 1.63 1.75; Ru(s) -0.74 1.13 -1.49; Ru(s) 0.61 -1.31 -1.49; Ru(s) -1.99 -1.17 -0.73; Ru(s) 1.21 2.15 -0.14; Ru(s) 2.50 -0.26 -0.08; Ru(s) 3.87 -2.57 -0.10; Ru(s) 5.16 -4.99 -0.08; Ru(s) -3.32 1.22 -0.66; Ru(s) -4.58 -1.05 -0.01; Ru(s) -5.87 1.41 0.01"}, "doubts": ["Some of these results are doubtful; see the notes after them."], "notes_on_the_results": {"doubts": ["In DFT 1 of its 4 starts didn't stay whole, and the lowest of those became Ru(chd)* + cyclo[C(CH2CH2)CHCHCHCHCH]*, so this minimum may be a high and short-lived one, whose energy is no guide to how strongly the face binds it."]}, "run_times": ["a search for a fragment's poses with the learned potential PET-MAD (132 atoms): 1,916 s on 16 vCPUs (AMD EPYC).", "relaxations with a learned potential, and not DFT (132 atoms): 66 s on one shared H100.", "rev-vdW-DF2 relaxation of a slab, 5 runs (100 to 132 atoms): 60 to 3,027 s each on 16 vCPUs (AMD EPYC, Intel Xeon).", "rev-vdW-DF2 single point on a slab, with a search for lower electronic states, 4 runs (100 to 132 atoms): 44 to 1,158 s each on 16 vCPUs (AMD EPYC, Intel Xeon).", "r²SCAN+rVV10 single point on a slab, with a search for lower electronic states, 2 runs (100 to 132 atoms): 226 to 315 s each on 16 vCPUs (AMD EPYC).", "optB88-vdW single point on a slab, with a search for lower electronic states, 2 runs (100 to 132 atoms): 54 to 227 s each on 16 vCPUs (AMD EPYC, Intel Xeon).", "RPBE single point on a slab, with a search for lower electronic states, 2 runs (100 to 132 atoms): 59 to 205 s each on 16 vCPUs (Intel Xeon).", "rev-vdW-DF2 force constants of an adsorbate by finite differences in the DFT code, 6 runs (132 atoms): 1,181 to 2,699 s each on 16 vCPUs (AMD EPYC, Intel Xeon)."]}